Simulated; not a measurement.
{"formula": "YCu2O4", "space_group": "C2/c", "property": "Bader charges", "method": {"name": "r²SCAN, with Bader's analysis of the density", "program": "our DFT code", "known_error": "In our tests on over 100 crystals, our DFT code's and VASP's mean charges of an element differed by 0.01 e in the median, and by about 0.3 e at most, in perchlorates, where our DFT code's match a calculation with all the electrons."}, "notes": ["Sites are numbered by element in the order of the structure's list, and are given only where an element's atoms differ by 0.05 e or more.", "A Bader charge is not an oxidation state: in a salt it's usually smaller, and in an alloy it also counts how the atoms share the space.", "Our own script averages the atoms' charges, and gives any maximum of the density on a bond between two like atoms of a non-metal or metalloid to those atoms.", "The remaining notes are on the crystal's structure and ground state.", "r²SCAN can choose the wrong magnetic order, or give one to a crystal that really has none."], "caution": "The crystal's structure or ground state is in some doubt; see the notes after the results.", "values": {"mean_charges_e": {"Y": 2.27, "Cu": 1.18, "O": -1.16}, "charges_of_unlike_sites_e": {"Cu1": 1.15, "Cu2": 1.22}, "mean_basin_volumes_Å3": {"Y": 11.8, "Cu": 9.2, "O": 11.4}}, "structure": {"cell": {"a": 7.847, "b": 9.557, "c": 5.601, "beta": 133.7}, "sites": [["Y", "4e", 0, 0.3752, 0.25], ["Cu", "4a", 0, 0, 0], ["Cu", "4c", 0.25, 0.25, 0], ["O", "8f", 0.1536, 0.1785, 0.1951], ["O", "8f", 0.2104, 0.4251, 0.0997]], "relaxed_in": "r²SCAN", "starting_structure": "a calculated one from the Materials Project"}, "ground_state": {"method": "r²SCAN", "program": "our DFT code", "energy_above_hull_meV_per_atom": 0, "magnetic_order": "antiferromagnetic"}, "notes_on_the_results": {"notes": ["The remaining notes are on the crystal's structure and ground state.", "Without a U, the gap in r²SCAN of a compound with moments on an open d shell can be several times too narrow."]}, "run_times": {"this_property": ["Our DFT code, r²SCAN single point with Bader charges (14 atoms, 245 k-points, spin-polarised): 26 s on 16 vCPUs (AMD EPYC)."]}}